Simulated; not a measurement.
{"formula": "MgHf5Ir6", "space_group": "Immm", "property": "orbital make-up of the electronic states", "method": {"name": "r²SCAN, with Löwdin's projections of the states", "program": "our DFT code", "known_error": "In our tests on 61 crystals, our DFT code and VASP agreed within 0.05 eV on a centre and 1 point on a share nine times in ten, but another choice of orbitals often changes a share by 10 to 60% of itself, and typically moves a centre by 0.1 eV, or by 0.3 for an early metal's d and 0.7 for a metal's p."}, "notes": ["Our DFT code projects the states on free atoms' orbitals, made orthogonal by Löwdin's method, and our own script averages over energy, so counts and shares are approximate.", "A shell's centre is the mean energy of the middle 80% of its filled states, over all its element's atoms, and its marks are the means around their 10% and 90% points. Its count includes its share of the bonds, so a formally empty shell has one too.", "Energies are from the Fermi level, and states are counted down to −12 eV, or −17 for Hf 5d. A shell may have gaps between its marks, so its centre is a mean and needn't be a level. Weight in a distant band can pull a mark far out, and the centre too.", "Densities of states are of both spins, and are converged to about 5%, except beside narrow peaks and in dips. Those at the Fermi level are averaged over about 0.1 eV, so beside a steep edge they take in its tail.", "The rest of the states lies in shells that aren't named, such as most elements' outer s, or in no orbital, as between the atoms. Most metals' empty p shells aren't projected on, so their neighbours' counts and shares take in part of that weight.", "These states are calculated without spin–orbit coupling, which would split Hf 5d and Ir 5d."], "structure": {"cell": {"a": 4.365, "b": 7.118, "c": 13.107}, "sites": [["Mg", "2a", 0, 0, 0], ["Hf", "2d", 0.5, 0, 0.5], ["Hf", "4i", 0, 0, 0.3311], ["Hf", "4j", 0.5, 0, 0.1589], ["Ir", "4h", 0, 0.2443, 0.5], ["Ir", "8l", 0, 0.2522, 0.168]], "relaxed_in": "r²SCAN", "starting_structure": "a calculated one from the Alexandria database"}, "values": {"filled_shells": {"Hf 5d": {"electrons_per_atom": 3.0, "centre_eV": -3.78, "lower_mark_eV": -5.9, "upper_mark_eV": -1.1}, "Ir 5d": {"electrons_per_atom": 8.0, "centre_eV": -3.63, "lower_mark_eV": -5.4, "upper_mark_eV": -2.0}}, "states_at_the_fermi_level_per_eV_per_atom": 0.49, "mean_states_per_eV_per_atom_in_ranges_from_the_fermi_level": {"−1.5 to 0 eV": 0.33, "−0.3 to 0 eV": 0.35, "0 to 0.3 eV": 0.64, "0 to 1.5 eV": 0.88}, "shares_at_the_fermi_level_percent": {"Hf 5d": 48, "Ir 5d": 33, "the rest": 18}, "states_at_the_fermi_level_per_eV_per_atom_of_its_element": {"Hf 5d": 0.57, "Ir 5d": 0.33}}, "ground_state": {"method": "r²SCAN", "program": "our DFT code", "energy_above_hull_meV_per_atom": 58, "magnetic_order": "none"}, "notes_on_the_results": {"notes": ["Within 1.5 eV of the Fermi level the density of states, per eV and atom and averaged over about 0.1 eV, is highest (1.04) at +1.40 eV. Within 1.5 eV of the Fermi level it is lowest (0.28) at −0.75 eV."]}, "run_times": {"this_property": ["Our DFT code, r²SCAN single point with density of states (12 atoms, 9×9×9 k-mesh, 16×16×16 k-mesh for the density of states): 3.5 min on 16 vCPUs (Intel Xeon)."]}}